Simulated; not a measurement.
{"formula": "Ba2Pt4Zn3Ge", "space_group": "P-4m2", "property": "Bader charges", "method": {"name": "r²SCAN, with Bader's analysis of the density", "program": "our DFT code", "known_error": "In our tests on over 100 crystals, our DFT code's and VASP's mean charges of an element differed by 0.01 e in the median, and by about 0.3 e at most, in perchlorates, where our DFT code's match a calculation with all the electrons."}, "notes": ["Sites are numbered by element in the order of the structure's list, and are given only where an element's atoms differ by 0.05 e or more.", "A Bader charge is not an oxidation state: in a salt it's usually smaller, and in an alloy it also counts how the atoms share the space.", "Our own script averages the atoms' charges, and gives any maximum of the density on a bond between two like atoms of a non-metal or metalloid to those atoms.", "Electrons between the atoms, as in an electride, count as an atom's unless the density has a maximum there.", "The values leave out spin–orbit coupling."], "values": {"mean_charges_e": {"Ba": 1.32, "Pt": -1.03, "Zn": 0.39, "Ge": 0.29}, "charges_of_unlike_sites_e": {"Pt1": -0.85, "Pt2": -0.85, "Pt3": -1.2, "Zn1": 0.44, "Zn2": 0.37}, "mean_basin_volumes_Å3": {"Ba": 23.9, "Pt": 25.1, "Zn": 14.0, "Ge": 17.0}}, "structure": {"cell": {"a": 4.495, "c": 10.269}, "sites": [["Ba", "2g", 0, 0.5, 0.2429], ["Pt", "1a", 0, 0, 0], ["Pt", "1b", 0.5, 0.5, 0], ["Pt", "2g", 0, 0.5, 0.6164], ["Zn", "1c", 0.5, 0.5, 0.5], ["Zn", "2g", 0, 0.5, 0.874], ["Ge", "1d", 0, 0, 0.5]], "relaxed_in": "r²SCAN", "starting_structure": "a calculated one from the Alexandria database"}, "ground_state": {"method": "r²SCAN", "program": "our DFT code", "energy_above_hull_meV_per_atom": 94, "magnetic_order": "none"}, "run_times": {"this_property": ["Our DFT code, r²SCAN single point with Bader charges (10 atoms, 432 k-points): 70 s on 4 vCPUs (Intel Xeon)."]}}